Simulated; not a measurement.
{"material": "amorphous As₂₄S₇₆", "family": "infrared chalcogenide glasses", "design": {"base": "S", "second": "As", "second_percent": 24, "third": null, "third_percent": 0, "fourth": null, "fourth_percent": 0}, "nominal_atomic_percent": {"As": 24.0, "S": 76.0}, "method": "One cell of this glass, which learned potentials quenched from the melt and DFT then relaxed. One cell's values scatter about the glass's. The melts were cooled under a load, which was chosen to bring six trial glasses near their measured densities. So fast a quench leaves more disorder than a real glass has, and the composition may really crystallise or unmix. VASP then calculated the cells in r²SCAN+rVV10 at one k-point, without spin. A cell counts as relaxed if no force is over 0.15 eV/Å. A learned potential proposes how the ions follow a strain or a field, and directions in which it slides are pinned. That can leave one cell's modulus a fifth too high. The moduli are Voigt's averages, an upper bound. Neighbours are counted within 0.4 Å of the sum of their covalent radii but not across four-membered rings, and their means are over the atoms. The mean bond length averages each kind of bond's median. The formation energy is from the elements' crystals and molecules, whose runs had their own cutoff and k-meshes, with no correction. The electrons' responses are plain r²SCAN's. The spectrum is of independent electrons on a finer mesh, with the empty bands raised by HSE06's shift. Tauc's line is fitted where α is 100,000 to 400,000 per cm. The index is at 1550 nm, from that spectrum alone. The index leaves out the defects' absorption, below the Tauc gap or under 0.25 eV in r²SCAN. A nearly gapless cell's index can be a fifth from the others'.", "check_against_measurements": {"summary": "Against measurements on chalcogenide films and glasses, this method's mean error, and its root-mean-square error in a change, were: density 3% low and 4% (32 cases, and 1 with no value); Young's modulus 14% low and 20% (32 cases); index 7% high and 11% (18 cases); dielectric constant κ 4% high and 24% (8 cases, and 2 with no value); Tauc gap 22% low and 29% (27 cases). Over amorphous materials of all sorts, they were 1% high and 2% for 50 bond lengths, and 1% high and 13% for 53 coordination numbers. Between like materials the Tauc gap did no better than predicting no change. There were too few cases to judge dielectric constant κ. No formation energy or thermal conductivity was compared.", "properties": {"density": {"bar": "met", "least_change_taken_as_resolved": "10%"}, "Young's modulus": {"bar": "missed, with an error in a change of 20%, against a bar of 13% and 44% for predicting no change", "least_change_taken_as_resolved": "22%"}, "refractive index": {"bar": "missed, with an error in a change of 11%, against a bar of 3.5% and 22% for predicting no change", "least_change_taken_as_resolved": "13%"}, "mean bond length": {"bar": "missed, with an error in a change of 2.7% among films, against a bar of 2% and 22% for predicting no change", "least_change_taken_as_resolved": "4%"}, "mean coordination number": {"bar": "missed, with an error in a change of 13% (15% among films), against a bar of 10% and 69% for predicting no change", "least_change_taken_as_resolved": "17%"}}, "failed": {"Tauc gap, between like materials": "an error in a change of 29%, against a bar of 9% and 24% for predicting no change"}}, "atoms_in_the_cell": {"As": 24, "S": 76}, "density_g_per_cm3": 2.633, "youngs_modulus_gpa": 10.269, "mean_coordination": 2.26, "mean_bond_length_angstrom": 2.2, "formation_energy_ev_per_atom": -0.001, "static_dielectric_constant": 6.582, "refractive_index": 2.287, "tauc_gap_ev": 2.31, "bulk_modulus_gpa": 9.002, "shear_modulus_gpa": 3.92, "electronic_dielectric_constant": 5.421, "hse06_gap_between_levels_at_gamma_ev": 1.055, "failures": [], "structure_from_the_learned_potential": {"cubic_cell_side_angstrom": 13.754, "positions_angstrom": {"As": [[13.045, 12.421, 6.386], [8.01, 5.521, 2.188], [5.046, 3.058, 0.523], [5.08, 6.882, 8.235], [6.494, 5.716, 12.704], [1.385, 10.739, 0.445], [10.413, 7.464, 9.639], [3.048, 3.512, 7.783], [11.32, 9.986, 12.105], [1.964, 0.096, 0.28], [9.612, 3.505, 7.831], [5.551, 0.4, 5.432], [4.362, 10.755, 2.937], [5.35, 9.123, 12.391], [2.493, 12.129, 5.3], [5.007, 7.372, 2.142], [10.832, 4.21, 3.613], [9.963, 13.014, 7.81], [8.638, 2.77, 11.459], [11.314, 5.73, 0.634], [2.119, 3.324, 11.294], [7.53, 6.014, 6.59], [1.508, 7.712, 2.798], [7.921, 13.503, 13.212]], "S": [[5.374, 5.299, 6.629], [5.331, 10.337, 10.43], [0.264, 5.878, 3.658], [10.047, 11.22, 6.29], [0.864, 3.127, 8.07], [5.587, 12.279, 10.98], [1.801, 8.93, 9.64], [11.12, 1.986, 4.173], [6.852, 12.905, 2.616], [9.298, 7.257, 3.337], [9.504, 8.92, 2.173], [2.597, 7.421, 10.895], [6.078, 5.799, 3.353], [9.141, 9.24, 12.027], [10.538, 4.038, 11.516], [3.785, 1.37, 8.118], [2.086, 7.002, 7.028], [12.805, 1.912, 0.155], [6.004, 7.381, 11.188], [8.896, 9.12, 10.025], [5.766, 1.673, 8.433], [6.071, 9.302, 2.937], [7.171, 7.198, 0.465], [0.472, 1.551, 3.16], [6.57, 2.061, 6.554], [11.866, 0.327, 7.345], [13.389, 11.108, 8.304], [9.45, 11.973, 0.337], [3.345, 7.408, 3.913], [5.23, 1.921, 12.26], [10.834, 6.678, 6.318], [11.508, 9.252, 1.791], [9.641, 1.024, 12.496], [12.989, 1.879, 4.887], [2.392, 12.103, 12.684], [12.073, 8.528, 13.717], [10.019, 5.757, 12.479], [12.233, 5.213, 6.735], [9.339, 1.92, 9.404], [1.375, 10.09, 5.61], [3.65, 8.25, 7.107], [7.604, 12.679, 11.071], [10.985, 12.281, 3.335], [3.357, 1.372, 11.704], [7.205, 3.2, 0.676], [10.683, 11.975, 9.746], [8.229, 5.097, 8.606], [2.346, 1.828, 3.834], [5.43, 10.966, 6.336], [11.129, 8.235, 7.585], [10.636, 3.729, 1.362], [0.421, 9.504, 3.908], [3.275, 9.731, 1.271], [5.175, 12.437, 1.546], [2.864, 3.814, 3.51], [0.186, 3.602, 0.592], [6.765, 12.522, 6.456], [0.673, 2.213, 9.899], [4.407, 5.12, 13.464], [1.002, 12.422, 1.87], [13.247, 5.126, 13.212], [1.236, 13.558, 6.521], [0.678, 7.805, 8.472], [12.705, 12.278, 9.808], [0.159, 0.665, 12.734], [6.924, 7.991, 7.526], [10.349, 13.304, 1.752], [8.688, 4.117, 4.136], [6.675, 0.966, 3.526], [1.569, 4.806, 4.771], [9.282, 12.164, 4.668], [11.623, 4.422, 8.521], [3.07, 8.475, 12.535], [12.179, 8.531, 10.626], [3.441, 4.368, 9.813], [3.713, 11.703, 7.172]]}}, "structure_relaxed_by_dft": {"cubic_cell_side_angstrom": 13.874, "positions_angstrom": {"As": [[13.082, 11.963, 6.496], [7.684, 5.586, 2.143], [5.05, 3.367, 0.565], [5.205, 6.768, 8.325], [6.472, 5.818, 12.648], [1.487, 11.169, 0.552], [10.741, 7.653, 9.807], [3.051, 3.449, 7.867], [11.469, 10.187, 12.339], [2.188, 0.375, 0.381], [9.559, 3.414, 7.716], [5.41, 0.124, 5.253], [4.739, 11.264, 2.828], [5.374, 9.331, 12.771], [2.409, 11.884, 5.261], [4.843, 7.728, 2.199], [10.677, 4.257, 3.406], [9.93, 12.748, 7.647], [9.197, 2.614, 11.27], [11.203, 5.667, 0.495], [2.249, 3.42, 11.416], [7.69, 5.864, 6.819], [1.437, 7.702, 2.842], [8.396, 13.718, 13.249]], "S": [[5.524, 5.171, 6.724], [5.313, 10.634, 10.868], [0.493, 5.767, 3.772], [9.914, 10.94, 6.134], [0.855, 3.297, 8.28], [5.772, 12.549, 11.378], [2.086, 8.859, 9.979], [11.115, 2.247, 4.454], [7.11, 13.099, 2.419], [9.181, 7.159, 3.254], [9.461, 8.887, 2.268], [2.681, 7.43, 11.445], [5.831, 5.963, 3.306], [9.312, 9.34, 12.202], [10.923, 4.093, 11.311], [3.53, 1.237, 8.164], [2.131, 6.893, 7.327], [13.107, 2.005, 0.161], [6.029, 7.673, 11.415], [9.073, 9.184, 10.209], [5.55, 1.284, 8.358], [6.133, 9.455, 3.021], [7.417, 7.102, 0.37], [0.196, 1.865, 3.381], [6.339, 1.768, 6.516], [11.776, 13.773, 6.934], [13.789, 11.395, 8.646], [9.751, 12.137, 0.403], [3.345, 7.632, 3.956], [5.443, 2.269, 12.426], [10.502, 7.267, 6.512], [11.506, 9.198, 1.952], [10.201, 0.887, 12.363], [12.988, 2.613, 5.079], [2.728, 12.434, 13.003], [12.071, 8.626, 0.084], [10.116, 5.651, 12.34], [11.705, 5.584, 6.268], [9.878, 1.797, 9.259], [1.36, 9.865, 5.716], [3.738, 8.07, 7.168], [7.805, 12.813, 11.214], [11.144, 12.376, 3.434], [3.622, 1.527, 11.928], [7.291, 3.635, 0.79], [10.808, 11.926, 9.685], [8.281, 4.874, 8.851], [2.086, 1.75, 4.03], [5.164, 10.819, 6.379], [11.438, 8.537, 7.799], [10.586, 3.611, 1.19], [0.262, 9.313, 4.106], [3.113, 10.107, 1.75], [5.589, 12.563, 1.127], [2.979, 3.609, 3.665], [0.108, 3.779, 0.763], [6.593, 12.311, 6.188], [0.803, 2.263, 10.046], [4.433, 5.387, 13.599], [0.986, 12.903, 1.871], [13.302, 5.272, 13.443], [0.854, 13.375, 5.897], [0.862, 7.877, 8.811], [12.693, 12.676, 9.782], [0.487, 0.953, 12.818], [7.07, 7.885, 7.617], [10.597, 13.461, 1.875], [8.495, 4.121, 3.902], [6.625, 0.908, 3.442], [1.916, 4.861, 4.896], [9.32, 12.074, 4.576], [11.613, 4.448, 7.957], [3.1, 8.651, 12.966], [12.427, 8.722, 10.915], [3.592, 4.342, 9.893], [3.526, 11.685, 7.248]]}}, "run_times": ["melt and quench on a learned NEP in LAMMPS, and an anneal on PET-MAD-S 1.6, 6 runs (100 atoms): 967 to 1,503 s each on 4 vCPUs (AMD EPYC).", "r²SCAN+rVV10 relaxation in VASP, 6 runs (100 atoms): 519 to 1,876 s each on 16 vCPUs (AMD EPYC).", "r²SCAN response to a field in VASP, 3 runs (100 atoms): 1,261 to 2,832 s each on 16 vCPUs (AMD EPYC, Intel Xeon).", "r²SCAN+rVV10 force constants in VASP, 3 runs (100 atoms): 570 to 710 s each on 16 vCPUs (AMD EPYC).", "r²SCAN+rVV10 elastic constants in VASP, 5 runs (100 atoms): 806 to 1,682 s each on 16 vCPUs (AMD EPYC, Intel Xeon).", "HSE06 levels in VASP, 4 runs (100 atoms): 149 to 1,571 s each on 16 vCPUs (AMD EPYC, Intel Xeon).", "r²SCAN optical spectrum in VASP, 4 runs (100 atoms): 352 to 849 s each on 16 vCPUs (AMD EPYC, Intel Xeon).", "r²SCAN response to a field in VASP, with no result: 214 s on 16 vCPUs (AMD EPYC).", "r²SCAN+rVV10 elastic constants in VASP, with no result: 365 s on 16 vCPUs (AMD EPYC)."]}